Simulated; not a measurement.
{"material": "amorphous Hf₅₂Y₄₈ oxide", "family": "amorphous high-κ oxides", "design": {"base": "Y", "second": "Hf", "second_percent": 52, "third": null, "third_percent": 0, "fourth": null, "fourth_percent": 0, "nitrogen": 0}, "nominal_atomic_percent": {"Hf": 18.84, "O": 63.77, "Y": 17.39}, "method": "One cell of this glass, which learned potentials quenched from the melt and DFT then relaxed. One cell's values scatter about the glass's. Springs kept the hot anions from pairing. So fast a quench leaves more disorder than a real glass has, and the composition may really crystallise or unmix. VASP then calculated the cells in r²SCAN+rVV10 at one k-point, without spin. A cell counts as relaxed if no force is over 0.15 eV/Å. A learned potential proposes how the ions follow a strain or a field, and directions in which it slides are pinned. That can leave one cell's modulus a fifth too high. The moduli are Voigt's averages, an upper bound. Neighbours are counted within 1.32 times the cation's usual distance to its three nearest anions, and their means are over the cations. The mean bond length averages each kind of bond's median. The formation energy is from the elements' crystals and molecules, whose runs had their own cutoff and k-meshes, with no correction. The electrons' responses are plain r²SCAN's. The spectrum is of independent electrons on a finer mesh, with the empty bands raised by HSE06's shift. Tauc's line is fitted where α is 30,000 to 200,000 per cm, and no gap is given where it ends well below the cells' lowest transitions. The index is at 633 nm, from ε∞ in a finite field, with that spectrum's dispersion.", "check_against_measurements": {"summary": "Against measurements on dense films and bulk glasses of oxides and oxynitrides, this method's mean error, and its root-mean-square error in a change, were: density 1% low and 5% (45 cases); Young's modulus 18% low and 21% (29 cases); index 1% high and 3% (34 cases); dielectric constant κ 3% low and 37% (76 cases); Tauc gap 13% low and 23% (31 cases, and 1 with no value). Over amorphous materials of all sorts, they were 1% high and 2% for 50 bond lengths, and 1% high and 13% for 53 coordination numbers. No formation energy or thermal conductivity was compared.", "properties": {"density": {"bar": "met", "least_change_taken_as_resolved": "12%"}, "Young's modulus": {"bar": "missed, with an error in a change of 21% (23% among films), against a bar of 11% and 64% for predicting no change", "least_change_taken_as_resolved": "26%"}, "refractive index": {"bar": "missed, with an error in a change of 4.1% among films, against a bar of 3.5% and 19% for predicting no change", "least_change_taken_as_resolved": "7%"}, "dielectric constant κ": {"bar": "missed, with an error in a change of 37% (45% among films), against a bar of 15% and 90% for predicting no change", "least_change_taken_as_resolved": "57%"}, "Tauc gap": {"bar": "missed, with an error in a change of 23%, against a bar of 9% and 39% for predicting no change", "least_change_taken_as_resolved": "26%"}, "mean bond length": {"bar": "missed, with an error in a change of 2.7% among films, against a bar of 2% and 22% for predicting no change", "least_change_taken_as_resolved": "4%"}, "mean coordination number": {"bar": "missed, with an error in a change of 13% (15% among films), against a bar of 10% and 69% for predicting no change", "least_change_taken_as_resolved": "17%"}}}, "atoms_in_the_cell": {"Hf": 19, "O": 65, "Y": 18}, "density_g_per_cm3": 7.635, "youngs_modulus_gpa": 128.396, "mean_coordination": 6.622, "mean_bond_length_angstrom": 2.213, "formation_energy_ev_per_atom": -3.799, "bulk_modulus_gpa": 121.001, "shear_modulus_gpa": 48.519, "failures": [], "structure_from_the_learned_potential": {"cubic_cell_side_angstrom": 10.963, "positions_angstrom": {"Hf": [[2.198, 7.26, 3.742], [7.903, 3.55, 1.56], [1.049, 1.742, 8.359], [4.479, 0.161, 7.657], [8.546, 2.923, 8.244], [1.45, 10.78, 2.98], [10.517, 6.218, 1.739], [6.893, 5.721, 6.578], [10.56, 1.536, 5.648], [0.097, 5.295, 9.589], [5.037, 3.28, 0.514], [9.695, 10.266, 8.751], [7.725, 10.521, 5.965], [3.37, 2.086, 5.243], [7.795, 7.589, 4.038], [4.875, 0.933, 2.746], [7.144, 5.439, 9.93], [10.597, 0.676, 0.707], [8.998, 4.555, 4.394]], "O": [[3.833, 2.814, 9.778], [6.265, 0.252, 4.288], [8.387, 9.468, 4.374], [0.869, 1.901, 1.825], [8.29, 3.957, 6.227], [10.376, 2.778, 7.342], [6.027, 4.311, 1.968], [7.868, 3.044, 3.586], [8.797, 1.039, 4.999], [5.272, 10.896, 9.542], [3.748, 9.005, 7.367], [3.713, 6.941, 5.078], [6.575, 7.445, 10.566], [4.943, 2.631, 4.041], [8.184, 5.381, 0.657], [3.484, 8.423, 10.859], [0.687, 5.853, 3.603], [7.367, 9.964, 1.24], [6.716, 7.704, 5.943], [10.906, 0.318, 7.357], [6.972, 3.101, 10.579], [9.24, 4.388, 9.441], [2.578, 0.277, 8.36], [0.29, 8.91, 8.435], [4.455, 10.183, 1.857], [2.421, 9.218, 3.816], [6.349, 1.657, 1.604], [1.268, 7.369, 1.649], [10.368, 10.74, 2.5], [8.901, 1.669, 1.164], [3.574, 0.013, 5.731], [4.717, 2.046, 6.876], [0.696, 0.104, 4.876], [0.037, 5.741, 7.649], [2.876, 4.846, 7.247], [6.011, 8.115, 3.362], [7.117, 5.58, 4.263], [0.821, 4.793, 0.664], [9.231, 1.225, 9.465], [10.305, 6.954, 10.745], [1.261, 7.77, 5.938], [9.031, 7.445, 2.371], [7.912, 6.659, 8.283], [6.857, 4.194, 8.221], [1.858, 6.545, 9.57], [9.228, 6.459, 5.228], [10.747, 3.324, 4.696], [8.903, 9.389, 7.084], [2.629, 3.922, 4.547], [6.0, 10.023, 6.836], [10.156, 9.831, 10.726], [3.776, 6.733, 2.45], [2.881, 1.174, 3.484], [1.059, 1.09, 10.241], [5.076, 5.094, 10.381], [3.839, 1.618, 1.031], [1.717, 2.208, 6.46], [3.294, 4.139, 1.513], [1.145, 3.588, 9.161], [9.728, 4.425, 2.461], [7.575, 1.323, 7.235], [7.876, 9.679, 9.467], [5.489, 4.45, 5.908], [5.244, 6.395, 7.848], [1.551, 10.262, 1.029]], "Y": [[8.479, 8.344, 0.306], [8.197, 0.276, 2.894], [1.705, 9.902, 6.541], [7.192, 0.614, 10.607], [6.664, 2.518, 5.45], [1.073, 8.476, 10.599], [3.423, 10.738, 10.844], [2.044, 2.886, 0.131], [1.182, 3.761, 2.943], [4.814, 8.916, 5.118], [6.384, 8.318, 8.376], [3.022, 6.944, 7.462], [5.242, 8.285, 1.343], [4.831, 4.984, 3.761], [4.613, 4.058, 8.159], [10.193, 7.528, 6.863], [1.082, 4.381, 6.312], [3.021, 6.098, 0.458]]}}, "structure_relaxed_by_dft": {"cubic_cell_side_angstrom": 10.947, "positions_angstrom": {"Hf": [[2.183, 7.26, 3.748], [7.904, 3.535, 1.56], [1.065, 1.751, 8.342], [4.467, 0.159, 7.644], [8.535, 2.921, 8.249], [1.44, 10.781, 2.973], [10.511, 6.205, 1.747], [6.89, 5.707, 6.559], [10.533, 1.544, 5.656], [0.105, 5.293, 9.589], [5.037, 3.265, 0.512], [9.688, 10.252, 8.732], [7.7, 10.506, 5.945], [3.368, 2.099, 5.25], [7.791, 7.572, 4.029], [4.855, 0.944, 2.753], [7.142, 5.427, 9.908], [10.581, 0.663, 0.695], [8.989, 4.538, 4.388]], "O": [[3.818, 2.787, 9.757], [6.244, 0.241, 4.292], [8.38, 9.45, 4.365], [0.863, 1.879, 1.829], [8.283, 3.95, 6.226], [10.36, 2.777, 7.349], [6.024, 4.294, 1.959], [7.853, 3.037, 3.584], [8.772, 1.044, 4.991], [5.261, 10.861, 9.532], [3.724, 9.002, 7.322], [3.713, 6.932, 5.068], [6.574, 7.421, 10.526], [4.942, 2.626, 4.035], [8.17, 5.372, 0.66], [3.479, 8.419, 10.839], [0.677, 5.833, 3.606], [7.324, 9.928, 1.233], [6.714, 7.695, 5.932], [10.894, 0.327, 7.348], [6.973, 3.092, 10.556], [9.218, 4.394, 9.438], [2.571, 0.274, 8.338], [0.295, 8.894, 8.409], [4.418, 10.172, 1.879], [2.418, 9.221, 3.834], [6.347, 1.645, 1.607], [1.261, 7.375, 1.668], [10.341, 10.705, 2.487], [8.886, 1.665, 1.162], [3.572, 0.04, 5.716], [4.71, 2.048, 6.876], [0.689, 0.127, 4.858], [0.035, 5.741, 7.649], [2.859, 4.832, 7.249], [6.007, 8.104, 3.353], [7.108, 5.569, 4.264], [0.82, 4.788, 0.676], [9.227, 1.219, 9.467], [10.292, 6.939, 10.734], [1.246, 7.734, 5.892], [9.011, 7.429, 2.362], [7.927, 6.637, 8.245], [6.846, 4.184, 8.208], [1.86, 6.529, 9.571], [9.218, 6.441, 5.211], [10.727, 3.317, 4.687], [8.872, 9.374, 7.079], [2.641, 3.945, 4.548], [5.982, 10.008, 6.827], [10.145, 9.804, 10.709], [3.774, 6.736, 2.445], [2.861, 1.204, 3.485], [1.068, 1.081, 10.224], [5.061, 5.071, 10.358], [3.834, 1.62, 1.037], [1.7, 2.219, 6.434], [3.295, 4.127, 1.518], [1.135, 3.585, 9.168], [9.716, 4.412, 2.46], [7.574, 1.308, 7.239], [7.871, 9.659, 9.455], [5.479, 4.436, 5.901], [5.243, 6.386, 7.835], [1.542, 10.249, 1.025]], "Y": [[8.472, 8.318, 0.299], [8.178, 0.273, 2.886], [1.697, 9.878, 6.503], [7.172, 0.602, 10.584], [6.658, 2.51, 5.446], [1.082, 8.456, 10.591], [3.406, 10.731, 10.82], [2.042, 2.883, 0.136], [1.199, 3.747, 2.943], [4.798, 8.916, 5.089], [6.398, 8.303, 8.342], [3.031, 6.936, 7.451], [5.253, 8.306, 1.336], [4.822, 4.989, 3.749], [4.61, 4.05, 8.144], [10.15, 7.511, 6.862], [1.076, 4.413, 6.279], [3.056, 6.091, 0.455]]}}, "run_times": ["melt and quench on the learned potential PET-MAD-S 1.6 (with VASP's single points, to correct its pressure), 6 runs (97 to 102 atoms): 5,295 to 11,598 s each on 4 vCPUs (AMD EPYC).", "r²SCAN+rVV10 relaxation in VASP, 6 runs (97 to 102 atoms): 322 to 603 s each on 16 vCPUs (AMD EPYC, Intel Xeon).", "r²SCAN response to a field in VASP, 4 runs (97 to 102 atoms): 1,390 to 2,617 s each on 16 vCPUs (AMD EPYC).", "r²SCAN+rVV10 force constants in VASP, 4 runs (97 to 102 atoms): 627 to 921 s each on 16 vCPUs (AMD EPYC).", "r²SCAN+rVV10 elastic constants in VASP, 6 runs (97 to 102 atoms): 1,072 to 1,999 s each on 16 vCPUs (AMD EPYC, Intel Xeon).", "HSE06 levels in VASP, 4 runs (97 to 102 atoms): 266 to 376 s each on 16 vCPUs (AMD EPYC, Intel Xeon).", "r²SCAN optical spectrum in VASP, 4 runs (97 to 102 atoms): 700 to 876 s each on 16 vCPUs (AMD EPYC, Intel Xeon)."]}